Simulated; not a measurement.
{"formula": "NdCoO3", "space_group": "Pnma", "property": "dielectric response", "method": {"name": "r²SCAN+U (U = 2.3 eV on Co) perturbation theory, at 0 K", "program": "our DFT code", "known_error": "In our tests against measurements, in r²SCAN without a U, electronic permittivities over 5, in transition metals' compounds, were typically 16% too high (12 crystals), and static ones under 20 in those compounds were 13% off (10, mostly measured at room temperature); in oxides with 4f in the core, three electronic ones were within 7% and four static ones under 30 were 1 to 22% off."}, "notes": ["The indices and the reflectance, at normal incidence, hold well below the gap and above the vibrations, and the polarisability is by Clausius and Mossotti's relation. A single permittivity is a mean over directions, and the single index and the reflectance follow from the mean electronic permittivity. The principal indices are listed lowest first, and the birefringence is their spread.", "Tensors have x along a and y in the plane of a and b, and a Born tensor is that of the atom at its site's listed position, with a row for each direction of the field. An element's sites are numbered in the structure's order.", "The listed frequencies are harmonic, at Γ and transverse, with each degenerate set given once. Stability away from Γ wasn't calculated.", "The remaining notes are on the crystal's structure and ground state.", "A real form can lie above another if it is made at high pressure or temperature. DFT can also misrank two forms, as r²SCAN puts rutile above anatase, and hcp Co above bcc.", "Nd is calculated as trivalent, with its 4f electrons held in the core, so their moment and levels are left out. Its PAW file is pslibrary's, regenerated with an added f projector that was set by agreement with VASP.", "In a compound of low-spin Fe, Co or Ni without moments, the gap in r²SCAN+U can be too wide as well as too narrow."], "caution": "The crystal's structure or ground state is in some doubt; see the notes after the results.", "values": {"static_permittivity": 19.3, "electronic_permittivity": 6.95, "ionic_permittivity": 12.3, "refractive_index": 2.64, "principal_refractive_indices": [2.615, 2.637, 2.658], "birefringence": 0.043, "reflectance_below_the_gap": 0.203, "electronic_polarisability_Å3_per_formula_unit": 8.56, "static_permittivity_tensor": [[20.1, 0, 0], [0, 18.1, 0], [0, 0, 19.5]], "electronic_permittivity_tensor": [[6.95, 0, 0], [0, 6.84, 0], [0, 0, 7.07]], "born_charges_e": [{"site": "Nd", "mean": 4.16, "tensor": [[4.14, 0, 0.17], [0, 4.02, 0], [0.28, 0, 4.32]]}, {"site": "Co", "mean": 3.32, "tensor": [[3.36, -0.1, -0.49], [-0.26, 3.27, -0.77], [0.56, 0.95, 3.32]]}, {"site": "O1", "mean": -2.49, "tensor": [[-1.89, 0, -0.19], [0, -3.61, 0], [-0.17, 0, -1.98]]}, {"site": "O2", "mean": -2.49, "tensor": [[-2.81, 0.03, 0.87], [0.01, -1.84, -0.11], [0.85, -0.17, -2.83]]}], "infrared_active_frequencies_cm-1": [139, 143, 188, 190, 191, 215, 279, 289, 290, 322, 334, 339, 351, 356, 365, 395, 476, 477, 484, 489, 540, 543, 545, 550, 563], "permittivity_that_each_adds": [0.07, 0.5, 1.54, 1.61, 1.62, 0.01, 0.02, 0.25, 0.25, 0.72, 1.03, 0.11, 0.24, 0.06, 1.17, 0.0, 0.38, 0.12, 0.7, 0.05, 0.15, 0.43, 0.33, 0.53, 0.42], "other_optical_frequencies_cm-1": [86, 98, 109, 156, 157, 157, 175, 198, 205, 214, 227, 264, 273, 311, 334, 341, 364, 396, 405, 441, 457, 471, 486, 524, 542, 555, 599, 600, 602, 663, 690, 705], "highest_polar_longitudinal_frequency_cm-1": 674}, "structure": {"cell": {"a": 5.334, "b": 7.549, "c": 5.354}, "sites": [["Nd", "4c", 0.0349, 0.25, 0.4929], ["Co", "4a", 0, 0, 0], ["O", "4c", 0.4924, 0.25, 0.5703], ["O", "8d", 0.2185, 0.5379, 0.7187]], "relaxed_in": "r²SCAN+U (U = 2.3 eV on Co)", "starting_structure": "a calculated one from the Materials Project"}, "ground_state": {"method": "r²SCAN+U", "program": "our DFT code", "energy_above_hull_meV_per_atom": 7, "magnetic_order_without_4f_moments": "none"}, "notes_on_the_results": {"notes": ["Of the 12.3 that the ions add to the mean permittivity, 1.62 comes from the vibration at 191 cm⁻¹ (kinetic energy 40% Nd, 38% Co and 21% O), 1.61 from that at 190 cm⁻¹ (41% Nd, 38% Co and 21% O) and 1.54 from that at 188 cm⁻¹ (44% Nd, 37% Co and 19% O). The lowest vibration that adds 0.1 or more is at 143 cm⁻¹ (84% Nd), and adds 0.50. The polar vibrations' mean frequency, weighted by what each adds and taken over inverse squares, is 245 cm⁻¹.", "The lowest optical vibration's kinetic energy is 89% Nd and 11% O, and the highest one's 100% O.", "The structure's symmetry forbids piezoelectricity.", "The remaining notes are on the crystal's structure and ground state.", "The crystal lies 7 meV per atom above another structure of this formula, one built by analogy with a form of LaCoO₃, in space group R-3c."]}, "run_times": {"this_property": ["Our DFT code, r²SCAN+U DFPT Γ-point phonons, permittivity and Born charges with their ground state (20 atoms, 72 k-points, 288-point k-mesh for the field's response in a reduced basis): 16 min on 16 vCPUs (Intel Xeon)."]}}